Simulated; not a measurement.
{"formula": "MnPd5", "space_group": "P-62m", "property": "relaxed structure and formation energy", "method": {"name": "r²SCAN", "program": "dft", "known_error": "On magnetic metals in our tests, it missed measured formation enthalpies by 0.08 eV per atom and volumes by 2% on average. Its competing phases and elements may have used one too. Put on one zero, their energies agreed within 0.13 meV per atom in nine of ten, but about one magnetic run in fifty ended in another state."}, "notes": ["A learned potential took the relaxation's first steps, and DFT finished it. No distortion of lower symmetry was looked for, except any that an order of spins or orbitals brings, so the crystal may be unstable against one.", "The hull is built from a list of measured and predicted phases of these elements, in the same method. Most of those were relaxed by a learned potential and then loosely by DFT, which in a few left the potential's cell as it was.", "In our tests the cohesive energies of 22 transition metals missed by 0.4 eV per atom on average, and a compound carries its elements' errors in proportion.", "The states at the Fermi level are averaged over about 0.1 eV.", "A label such as Pd1 counts that element's sites, in the structure's order.", "r²SCAN can give a metal moments that are too large, or that the real one lacks, and can choose the wrong order."], "values": {"formation_energy_eV_per_atom": -0.231, "energy_above_hull_meV_per_atom": 30, "cohesive_energy_eV_per_atom": 4.19, "band_gap_eV": 0.0, "states_at_fermi_level_per_eV_per_atom": 0.76, "unenhanced_sommerfeld_coefficient_mJ_per_K2_per_mol_of_atoms": 1.78, "density_g_per_cm3": 10.86, "volume_Å3_per_atom": 14.96, "magnetic_order": "ferromagnetic", "kind_of_order_is_decided_in_this_method": true, "net_moment_μB_per_formula_unit": 5.6, "dimensions_of_bonding": 3, "is_polar": false, "nearest_neighbours_Å": {"Mn–Pd": 2.76, "Pd–Pd": 2.76}, "neighbours": {"Mn": "12 Pd (6 at 2.76 and 6 at 2.77 Å) [anticuboctahedron]", "Pd1": "9 Pd (6 at 2.76 and 3 at 2.77 Å) and 3 Mn at 2.77 Å [anticuboctahedron]", "Pd2": "2 Mn at 2.76 Å and 10 Pd (4 at 2.76 and 6 at 2.77 Å) [anticuboctahedron]"}, "lowest_mixture_of_other_formulas": [{"formula": "MnPd7", "space_group": "Fm-3m", "share_of_atoms": 0.533, "formation_energy_eV_per_atom": -0.198, "structure_is_from": "OQMD"}, {"formula": "Mn3Pd11", "space_group": "Cmmm", "share_of_atoms": 0.467, "formation_energy_eV_per_atom": -0.321, "structure_is_from": "our own calculations"}], "energy_above_that_mixture_meV_per_atom": 24}, "structure": {"cell": {"a": 4.799, "c": 4.501}, "sites": [["Mn", "1a", 0, 0, 0], ["Pd", "2c", "1/3", "2/3", 0], ["Pd", "3g", 0.3333, 0, 0.5]], "relaxed_in": "r²SCAN", "before_relaxation": {"source": "a calculated one from the Open Quantum Materials Database", "space_group": "P-62m", "cell": {"a": 4.834, "c": 4.525}, "sites": [["Mn", "1a", 0, 0, 0], ["Pd", "2c", "1/3", "2/3", 0], ["Pd", "3g", 0.3322, 0, 0.5]]}}, "notes_on_the_results": {"notes": ["The formation energy is relative to antiferromagnetic δ-Mn (lower in r²SCAN than its usual form) and fcc Pd (ferromagnetic in r²SCAN, unlike the real metal; the moments lower it by about 10 meV per atom).", "The crystal lies 30 meV per atom above another structure of this formula, one built by analogy with a form of FePd₅, in space group Cmmm. That structure has a formation energy of −0.261 eV per atom and 14.9 Å³ per atom, and is listed with 6 atoms in its primitive cell. On its own mesh of k-points, that structure's gap is zero in r²SCAN.", "The relaxed crystal is itself among the listed phases, one from OQMD."]}, "run_times": {"relaxation_and_ground_state": ["The learned potential PET-OMat, first guess at the structure, which DFT may not use (6 atoms): 10 s on 4 vCPUs (Intel Xeon).", "r²SCAN single point, 5 runs (spin-polarised): from 5 s (6 atoms, 5×5×5 k-mesh) to 39 s (6 atoms, 1,100 k-points) on 4 vCPUs, summing to 1.9 min.", "r²SCAN single point, 3 runs (12 atoms, spin-polarised): from 12 s (256 k-points, light settings) to 28 s (600 k-points) on 16 vCPUs (AMD EPYC), summing to 55 s.", "r²SCAN relaxation, 2 runs (6 atoms, spin-polarised): 19 s (8×8×8 k-mesh, 5 steps) and 68 s (1,100 k-points, 4 steps) on 4 vCPUs.", "r²SCAN relaxation, 3 runs (spin-polarised): from 22 s (6 atoms, 1,200 k-points, 4 steps) to 50 s (12 atoms, 600 k-points, 4 steps) on 16 vCPUs (AMD EPYC), summing to 1.9 min.", "r²SCAN single point with band energies (6 atoms, 1,200 k-points, bands at 210 k-points, spin-polarised): 18 s on 16 vCPUs (AMD EPYC).", "Together these used 63 vCPU-minutes."]}}